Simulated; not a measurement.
{"formula": "La2Pt2Si", "space_group": "Immm", "property": "electric field gradients and quadrupole couplings", "method": {"name": "r²SCAN", "program": "dft", "known_error": "These runs use's own PAW data, which differ from the ground state's."}, "notes": ["The gradients are for atoms at rest. Vzz is the tensor's principal value of largest size. A coupling is the size of eQVzz/h, for the isotope's tabulated quadrupole moment Q (Stone, IAEA, INDC(NDS)-0833, 2021).", "Spin–orbit coupling is left out, which can move the gradients at and beside Pt. In our tests it moved some heavy elements' by next to nothing, and Bi's in Bi₂Se₃ by over half.", "We haven't compared a gradient at Pt with measurement, so the known error doesn't cover it."], "caution": "Some of these results are doubtful; see the notes after them.", "structure": {"cell": {"a": 4.397, "b": 5.613, "c": 9.03}, "sites": [["La", "4i", 0, 0, 0.3036], ["Pt", "4g", 0, 0.2529, 0], ["Si", "2b", 0, 0.5, 0.5]], "relaxed_in": "r²SCAN", "starting_structure": "a guess, made by putting other elements into a known structure and scaling its cell"}, "values": {"sites": {"La": {"Vzz_1e21_V_per_m2": 10.4, "asymmetry": 0.89, "isotope": "139La", "quadrupole_coupling_size_MHz": 51.7, "highest_NQR_line_MHz": 10.1}, "Pt": {"Vzz_1e21_V_per_m2": 41.5, "asymmetry": 0.26, "Vzz_axis": "along c"}, "Si": {"Vzz_1e21_V_per_m2": -2.22, "asymmetry": 0.07}}}, "ground_state": {"method": "r²SCAN", "program": "dft", "energy_above_hull_meV_per_atom": 133, "magnetic_order": "none"}, "notes_on_the_results": {"notes": ["By Löwdin's projections in the DFT code, Pt's d orbitals hold 8.95 electrons, and dxy + dx²−y² − (dxz + dyz)/2 − dz² is −0.08, with z along the axis of Vzz. These counts move charge from anions to cations, so they compare only between sites with like neighbours, and to about 0.03 electron. A positive imbalance makes Vzz more positive, but uneven p orbitals, which aren't counted, often outweigh it.", "The gradient at Pt is what is left of large parts that cancel.", "At La and Si, a coarser mesh of k-points may change the gradient by up to a quarter, or by 0.04 × 10²¹ V/m² where it is small.", "Where the asymmetry is near 1, Vzz's sign and axis say little."]}, "run_times": {"this_property": ["r²SCAN single point with electric field gradients (5 atoms, 3,645 k-points): 43 s on 4 vCPUs (Intel Xeon).", "r²SCAN single point with electric field gradients on a coarser k-mesh as a check (5 atoms, 1,944 k-points): 3.2 min on 4 vCPUs (Intel Xeon).", "r²SCAN single point (5 atoms, 864 k-points): 17 s on 4 vCPUs (AMD EPYC).", "Together these used 17 vCPU-minutes."]}}